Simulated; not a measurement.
{"formula": "Ti8Bi", "space_group": "I4/mmm", "property": "optical response and colour of a metal", "method": {"name": "r²SCAN", "program": "dft", "known_error": "In our tests on 21 metals, its reflectance near 633 nm missed the measured one by 4 percentage points in the median, but by 19 to 28 in copper, TiN and AuAl₂, and in an earlier test by 38 in VN."}, "notes": ["The spectrum is that of independent particles, without local fields or spin–orbit coupling. The free electrons' damping isn't calculated, but taken as 0.1 eV. The transitions between bands are smeared by 0.1 eV, and their lifetimes, which would smooth peaks and dips, are left out.", "A reflectance is a flat surface's at normal incidence, and the colour is that of its mirror reflection in daylight. They and ε are means over polarisations. The film is free-standing and has that mean ε, and the sunlight is AM1.5G. The sphere is far smaller than the wavelength, and a value for a range is a mean over photon energy. The dip is the lowest clear local minimum from 390 to 750 nm, and its place is only rough.", "The lowest plasmon is taken as the first energy at which ε₁ rises through zero with an ε₂ under 2, or under 5 if that zero is sharp. The strongest peak of energy loss can lie far higher. Over 8 eV ε₁ often grazes zero, so the plasmon can be many eV wide, and another zero could have counted. Its energy hasn't been tested against measurement."], "structure": {"cell": {"a": 9.209, "c": 3.829}, "sites": [["Ti", "8h", 0.3248, 0.3248, 0], ["Ti", "8i", 0.342, 0, 0], ["Bi", "2a", 0, 0, 0]], "relaxed_in": "r²SCAN", "starting_structure": "a calculated one from the Alexandria database"}, "values": {"unscreened_plasma_energy_of_free_electrons_eV": 2.57, "least_unscreened_plasma_energy_over_polarisations_eV": 2.44, "polarisation_of_plasmon_and_onset": "none, as they are those of the mean ε", "lowest_plasmon_eV": 16.99, "interband_onset_eV": null, "reflectance_percent": {"450 nm": 50, "550 nm": 49, "633 nm": 56, "650 nm": 58}, "permittivity_at_633_nm": {"ε1": -1.7, "ε2": 20}, "dip_in_reflectance": {"wavelength_nm": 540, "reflectance_percent": 49}, "interband_ε2": {"0.5 eV": 47, "0.75 eV": 51, "1 eV": 44, "1.25 eV": 38, "1.5 eV": 30, "2 eV": 19, "3 eV": 19, "5 eV": 7.0}, "plasmonic_quality_−ε1/ε2_at_633_nm": 0.09, "colour_CIELAB": {"L*": 77, "a*": 4, "b*": 0, "C*": 4}, "sunlight_absorbed_by_an_opaque_piece_percent": 42, "daylight_through_a_10_nm_film_percent": 24, "width_of_hyperbolic_range_eV": 0.0, "absorption_of_a_small_sphere_in_water_um2_per_um3": {"400 to 700 nm": 13, "700 to 1350 nm": 4.2}, "mean_interband_ε2_from_800_to_2500_nm": 42}, "ground_state": {"method": "r²SCAN", "program": "dft", "energy_above_hull_meV_per_atom": 28, "magnetic_order": "none"}, "notes_on_the_results": {"notes": ["The free electrons' plasma energy is 2.57 eV (2.6 across c and 2.4 along c). The mean ε₁ first rises through zero at 0.47 eV, but with an ε₂ of 56 that is too damped to count as a plasmon. The lowest zero that is sharp, or has little loss, is the plasmon at 16.99 eV.", "The mean ε₂ of the transitions between bands is already over 1 at 0.3 eV, the lowest energy that is looked at, so no onset is given. A clear window, in which it stays under 1 just above the plasmon, is looked for only where the plasmon lies under 5 eV.", "At 633 nm, by axis, ε is −4.3 + 20i across c and 3.3 + 21i along c. Depending on the polarisation, it reflects 58% across c and 52% along c, a contrast of 6 points.", "The absorption of a small sphere of it in water has no strong, clear peak between 0.5 and 5 eV, but rises to 76 μm² per μm³ by 5 eV. The sphere's plasmon needs ε₁ near −3.5 and a small ε₂.", "From 1.21 eV to 2.18 eV, ε₁ is negative for one polarisation and positive for another, and that is the widest of several such stretches. But to count as hyperbolic it has to be larger in size than ε₂ in both, and no such range is 0.05 eV wide. Within that stretch it comes nearest at 1.99 eV, where ε is −3.7 + 19i across c and 3.8 + 20i along c."]}, "run_times": {"this_property": ["r²SCAN single point with independent-particle optics (9 atoms, 375 k-points, 145 bands, k·p interpolation between the k-points): 78 s on 4 vCPUs (AMD EPYC)."]}}